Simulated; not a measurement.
{"formula": "Na2LiPuBr6", "space_group": "R3", "property": "relaxed structure and formation energy", "method": {"name": "r²SCAN+U (U = 1 eV on Pu)", "program": "dft", "known_error": "On 18 oxides and halides of Np and Pu in our tests, each left out of the fit of its elements' energies, it missed measured formation enthalpies by 0.04 eV per atom on average, but, partly against estimated enthalpies, it put some halides 0.05 to 0.27 too low."}, "notes": ["A learned potential took the relaxation's first steps, and DFT finished it. No distortion of lower symmetry was looked for, except any that an order of spins or orbitals brings, so the crystal may be unstable against one.", "The values with spin–orbit coupling rest on a further run, with no atom moved and the spins started along c. All the others leave it out.", "The hull is built from a list of measured and predicted phases of these elements, in the same method. Most of those were relaxed by a learned potential and then loosely by DFT, which in a few left the potential's cell as it was.", "The energies of the metals with a U, and of O₂, F₂ and Cl₂, each have a shift that is fitted to measured formation enthalpies.", "The density takes Pu's mass number as 244.", "A label such as Na1 counts that element's sites, in the structure's order.", "The formation energy is relative to bcc Na, bcc Li, Pu's fitted energy and solid Br₂.", "Our list of phases has no other structure of this formula, so none was compared.", "The moments on plutonium are the spins alone, without the orbital moment, which opposes the spin and is usually as large or larger. The real moments on plutonium, and their order, may be quite different, or they may vanish. With five 5f electrons plutonium's real moment is about 1 μB at most, and with six it is zero, so a larger spin here doesn't mean a larger real moment.", "Plutonium has no stable isotope, so this crystal is radioactive.", "The formation energy isn't corrected for spin–orbit coupling.", "In our tests on NpO₂ and PuO₂, the gap in r²SCAN+U was 0.9 to 1.4 eV too narrow (against the measured gaps in McCleskey et al., J. Appl. Phys. 113, 013515, 2013).", "With spin–orbit coupling a gap in r²SCAN+U is usually too narrow, so it needn't be nearer the real one than the gap without.", "r²SCAN+U can choose the wrong magnetic order, or give one to a crystal that really has none."], "caution": "Some of these results are doubtful; see the notes after them.", "structure": {"cell": {"a": 7.278, "c": 19.702}, "sites": [["Na", "3a", 0, 0, 0], ["Na", "3a", 0, 0, 0.4962], ["Li", "3a", 0, 0, 0.1997], ["Pu", "3a", 0, 0, 0.6923], ["Br", "9b", 0.033, 0.6901, 0.267], ["Br", "9b", 0.0408, 0.3513, 0.7704]], "relaxed_in": "r²SCAN+U (U = 1 eV on Pu)", "before_relaxation": {"source": "a calculated one from the Alexandria database", "space_group": "R3", "cell": {"a": 7.327, "c": 19.927}, "sites": [["Na", "3a", 0, 0, 0], ["Na", "3a", 0, 0, 0.4961], ["Li", "3a", 0, 0, 0.2], ["Pu", "3a", 0, 0, 0.6927], ["Br", "9b", 0.0386, 0.6946, 0.2684], ["Br", "9b", 0.0454, 0.3473, 0.7721]]}}, "values": {"formation_energy_eV_per_atom": -1.847, "energy_above_hull_meV_per_atom": 18, "band_gap_eV": 2.0, "gap_is_direct": true, "least_direct_gap_eV": 2.0, "density_g_per_cm3": 4.28, "volume_Å3_per_atom": 30.13, "magnetic_order": "ferromagnetic", "kind_of_order_is_decided_in_this_method": false, "net_moment_μB_per_formula_unit": 5.0, "band_gap_with_spin_orbit_eV": 1.85, "dimensions_of_bonding": 3, "is_polar": true, "nearest_neighbours_Å": {"Li–Br": 2.73, "Pu–Br": 2.87, "Na–Br": 2.9}, "neighbours": {"Na1": "6 Br (3 at 2.94 and 3 at 3.01 Å) [NaBr₆ octahedron, angles 79 to 102°]", "Na2": "6 Br (3 at 2.90 and 3 at 3.06 Å) [NaBr₆ octahedron, angles 80 to 105°]", "Li": "6 Br (3 at 2.73 and 3 at 2.91 Å) [LiBr₆ octahedron, angles 82 to 98°]", "Pu": "6 Br (3 at 2.87 and 3 at 2.91 Å) [PuBr₆ octahedron, angles 85 to 94°]", "Br1": "1 Li at 2.73 Å, 1 Pu at 2.91 Å and 2 Na at 2.94 and 3.06 Å", "Br2": "1 Pu at 2.87 Å, 2 Na at 2.90 and 3.01 Å and 1 Li at 2.91 Å"}, "shortest_distances_of_other_pairs_Å": {"Na–Pu": 3.86, "Na–Li": 3.94}, "lowest_mixture_of_other_formulas": [{"formula": "NaBr", "space_group": "Fm-3m", "share_of_atoms": 0.4, "formation_energy_eV_per_atom": -1.807, "structure_is_from": "the Materials Project"}, {"formula": "PuBr3", "space_group": "C2/m", "share_of_atoms": 0.4, "formation_energy_eV_per_atom": -1.983, "structure_is_from": "the Materials Project"}, {"formula": "LiBr", "space_group": "P6_3mc", "share_of_atoms": 0.2, "formation_energy_eV_per_atom": -1.743, "structure_is_from": "the Materials Project"}], "energy_above_that_mixture_meV_per_atom": 18}, "notes_on_the_results": {"notes": ["Through its 6 Br, Na1 shares a face with 1 Li, edges with 3 Pu, and corners with 6 Na (Na–Br–Na 127°) and 3 Li. Through its 6 Br, Na2 shares a face with 1 Pu, edges with 3 Li, and corners with 6 Na (Na–Br–Na 127°) and 3 Pu. Through its 6 Br, Li shares a face with 1 Na, edges with 3 Na, and corners with 3 Na and 6 Pu. Through its 6 Br, Pu shares a face with 1 Na, edges with 3 Na, and corners with 3 Na and 6 Li.", "The LiBr in the mixture lies 7 meV per atom below its usual form, which is in space group Fm-3m (COD 9008664).", "The magnetic order is undecided, since the lowest states are too close to rank with confidence. The spins lie 7.3 Å or more apart and hardly couple, so they would be paramagnetic at all but the lowest temperatures.", "An order of the f orbitals strains the crystal by up to 0.2% and shifts atoms by up to 0.01 Å, which is averaged out in the structure that is given. Before that averaging, Pu has 6 Br at 2.86 to 2.92 Å.", "Occupations of the f shells' natural orbitals, out of 1 for each spin, with U = 1 eV on Pu: Pu, majority 1.00 × 3, 0.99 × 2, 0.07 × 2 and minority 0.04 × 2, 0.03, 0.01 × 3, 0.00. These 5f orbitals are found without spin–orbit coupling, which would mix them, so the real states are combinations of them.", "The electrons with a U may settle in several states, and this is the lowest that a search found in this cell. The orbitals with a U have less symmetry than the starting structure, and the atoms were free to follow.", "The band gap is direct, at the zone-boundary point k = (0.5, 0, 0.5). Both edges of the gap belong to the majority spin. Here k is in the reciprocal axes of the conventional cell."]}, "run_times": {"relaxation_and_ground_state": ["The learned potential PET-OMat, first guess at the structure, which DFT may not use (10 atoms): 7 s on 4 vCPUs (AMD EPYC).", "r²SCAN+U single point, 13 runs (10 atoms, spin-polarised): from 35 s (24 k-points, light settings) to 6.7 min (48 k-points) on 4 vCPUs (Intel Xeon), summing to 18 min.", "r²SCAN+U single point, 8 runs (20 atoms, spin-polarised): from 13 s (12 k-points, light settings) to 3.4 min (72 k-points) on 16 vCPUs (Intel Xeon), summing to 5.2 min.", "r²SCAN+U search for the lowest filling of the orbitals, 3 runs (10 atoms, spin-polarised, light settings): from 36 s to 4.2 min (both of those: 12 k-points) on 4 vCPUs (Intel Xeon), summing to 7.4 min.", "r²SCAN+U relaxation, 5 runs (10 atoms, spin-polarised): from 2.6 min (5×5×5 k-mesh, 2 steps) to 4.7 min (50 k-points, 6 steps) on 16 vCPUs (Intel Xeon), summing to 18 min.", "r²SCAN+U single point with band energies, 2 runs (10 atoms, 144 k-points, spin-polarised): 69 s (bands at 39 k-points) and 1.9 min (bands at 154 k-points) on 16 vCPUs (Intel Xeon).", "r²SCAN+U single point with band energies (10 atoms, 3×3×3 k-mesh, bands at 17 k-points, spin-polarised): 79 s on 4 vCPUs (Intel Xeon).", "r²SCAN+U+SOC single point with band energies, 2 runs (10 atoms, 3×3×3 k-mesh): 99 s (bands at 17 k-points) and 5.0 min (with a search for the band edges over many further k-points) on 16 vCPUs (Intel Xeon).", "Together these used 11 vCPU-hours."]}}